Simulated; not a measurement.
{"formula": "BaIn2Ga4", "space_group": "Immm", "property": "Bader charges", "method": {"name": "r²SCAN, with Bader's analysis of the density", "program": "our DFT code", "known_error": "In our tests on over 100 crystals, our DFT code's and VASP's mean charges of an element differed by 0.01 e in the median, and by about 0.3 e at most, in perchlorates, where our DFT code's match a calculation with all the electrons."}, "notes": ["Sites are numbered by element in the order of the structure's list, and are given only where an element's atoms differ by 0.05 e or more.", "A Bader charge is not an oxidation state: in a salt it's usually smaller, and in an alloy it also counts how the atoms share the space.", "Our own script averages the atoms' charges, and gives any maximum of the density on a bond between two like atoms of a non-metal or metalloid to those atoms.", "Electrons between the atoms, as in an electride, count as an atom's unless the density has a maximum there."], "structure": {"cell": {"a": 4.427, "b": 4.662, "c": 16.507}, "sites": [["Ba", "2a", 0, 0, 0], ["In", "4j", 0.5, 0, 0.1793], ["Ga", "4i", 0, 0, 0.4207], ["Ga", "4j", 0.5, 0, 0.3399]], "relaxed_in": "r²SCAN", "starting_structure": "a calculated one from the Alexandria database"}, "values": {"mean_charges_e": {"Ba": 1.17, "In": 0.1, "Ga": -0.34}, "charges_of_unlike_sites_e": {"Ga1": -0.43, "Ga2": -0.26}, "mean_basin_volumes_Å3": {"Ba": 26.5, "In": 26.8, "Ga": 22.6}}, "ground_state": {"method": "r²SCAN", "program": "our DFT code", "energy_above_hull_meV_per_atom": 41, "magnetic_order": "none"}, "run_times": {"this_property": ["Our DFT code, r²SCAN single point with Bader charges (7 atoms, 512 k-points): 31 s on 4 vCPUs (AMD EPYC)."]}}